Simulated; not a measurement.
{"formula": "CrNi6Au", "space_group": "P4/mmm", "property": "electric field gradients and quadrupole couplings", "method": {"name": "r²SCAN", "program": "our DFT code", "known_error": "These runs use our DFT code's usual PAW data, as the ground state did."}, "notes": ["The gradients are for atoms at rest. Vzz is the tensor's principal value of largest size. A coupling is the size of eQVzz/h, for the isotope's tabulated quadrupole moment Q (Stone, IAEA, INDC(NDS)-0833, 2021). A site's number counts its element's sites in the structure's order.", "Spin–orbit coupling is left out, which can move the gradients at and beside Au. In our tests it moved some heavy elements' by next to nothing, and Bi's in Bi₂Se₃ by over half.", "The remaining notes are on the crystal's structure and ground state.", "r²SCAN puts the magnetic metals Cr, Fe and Co too low in energy beside many of their compounds, so one that has been made can seem unstable, most of all where that element is among its competing phases.", "r²SCAN can give a metal moments that are too large, or that the real one lacks, and can choose the wrong order."], "caution": "Some of these results are doubtful; see the notes after them.", "structure": {"cell": {"a": 3.59, "c": 7.225}, "sites": [["Cr", "1a", 0, 0, 0], ["Ni", "1c", 0.5, 0.5, 0], ["Ni", "1d", 0.5, 0.5, 0.5], ["Ni", "4i", 0, 0.5, 0.2373], ["Au", "1b", 0, 0, 0.5]], "relaxed_in": "r²SCAN", "starting_structure": "a guess, made by putting other elements into a known structure and scaling its cell"}, "values": {"sites": {"Cr": {"Vzz_1e21_V_per_m2": 1.08, "asymmetry": 0.0, "isotope": "53Cr", "quadrupole_coupling_size_MHz": 3.91, "highest_NQR_line_MHz": 1.95}, "Ni1": {"Vzz_1e21_V_per_m2": 1.26, "asymmetry": 0.58, "isotope": "61Ni", "quadrupole_coupling_size_MHz": 4.95, "highest_NQR_line_MHz": 2.61}, "Ni2": {"Vzz_1e21_V_per_m2": -1.18, "asymmetry": 0.38, "isotope": "61Ni", "quadrupole_coupling_size_MHz": 4.62, "highest_NQR_line_MHz": 2.37}, "Ni3": {"Vzz_1e21_V_per_m2": -1.41, "asymmetry": 0.12, "isotope": "61Ni", "quadrupole_coupling_size_MHz": 5.53, "highest_NQR_line_MHz": 2.77}, "Au": {"Vzz_1e21_V_per_m2": -1.98, "asymmetry": 0.0, "Vzz_axis": "along c", "isotope": "197Au", "quadrupole_coupling_size_MHz": 26.2, "highest_NQR_line_MHz": 13.1}}}, "ground_state": {"method": "r²SCAN", "program": "our DFT code", "energy_above_hull_meV_per_atom": 108, "magnetic_order": "ferrimagnetic"}, "notes_on_the_results": {"notes": ["At Au, a coarser mesh of k-points changes the gradient by 5%.", "By Löwdin's projections in our DFT code, Au's d orbitals hold 9.67 electrons, and dxy + dx²−y² − (dxz + dyz)/2 − dz² is −0.02, with z along the axis of Vzz. These counts move charge from anions to cations, so they compare only between sites with like neighbours, and to about 0.03 electron. A positive imbalance makes Vzz more positive, but uneven p orbitals, which aren't counted, often outweigh it.", "The gradient at Au is less sure than the known error says. Those of linear gold(I) were 11 to 38% too small, and those of square-planar gold(III) up to 1.9 mm/s off, most of all where the measured one is near zero.", "The gradient at Ni1, Ni2 and Ni3 is less sure than the known error says. In our repeats of gradients over 0.3 × 10²¹ V/m² that passed our other checks, our DFT code's and VASP's sizes differed by over a quarter at 17 of 48 sites of Ni, against 4% of the sites of most other elements.", "At Cr, Ni1, Ni2 and Ni3, a coarser mesh of k-points may change the gradient by up to a quarter, or by 0.04 × 10²¹ V/m² where it is small.", "The gradients are those of the magnetic state, whose order, uneven filling of the orbitals or slight distortion can give a site a gradient or an asymmetry that the structure's symmetry forbids. Where it makes a site's atoms differ, the largest is given. Vzz runs from −1.98 to +0.79 at Au and from −0.35 to +1.08 at Cr. An NQR line leaves out the hyperfine field of that order, which would split it."]}, "run_times": {"this_property": ["Our DFT code, r²SCAN single point with electric field gradients (16 atoms, 972 k-points, spin-polarised): 62 s on 16 vCPUs (Intel Xeon).", "Our DFT code, r²SCAN single point with electric field gradients on a coarser k-mesh as a check (16 atoms, 490 k-points, spin-polarised): 4.7 min on 4 vCPUs (Intel Xeon).", "Our DFT code, r²SCAN single point (16 atoms, 490 k-points, spin-polarised): 62 s on 16 vCPUs (AMD EPYC).", "Together these used 52 vCPU-minutes."]}}